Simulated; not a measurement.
{"material": "monolayer WSe₂ on Au(110)", "family": "contacts to monolayer semiconductors", "design": {"channel": "WSe2", "contact": "Au", "face": "(110)"}, "system": "monolayer WSe₂ on Au(110)", "channel": "WSe₂", "contact": "Au", "contact_structure": "fcc", "contact_face": "(110)", "method": "One unstrained sheet on a slab of the contact, relaxed in r²SCAN+rVV10 by our DFT code, with 0.1 eV of Gaussian smearing, from a structure that the learned potential PET-MAD had chosen and relaxed. The Fermi level and the electrostatic potential are from r²SCAN+rVV10 single points in our DFT code. The work of separation is from r²SCAN+rVV10 single points on the whole and its two parts, in our DFT code. The free sheet's HSE06 band edges, from our DFT code, with corrections for spin–orbit coupling and the k-mesh from r²SCAN+rVV10 in VASP 6.6.1 (our patched build), are placed by the electrostatic potential at the sheet's innermost atoms. The values are the cells' weighted mean. The sheet can shift the work function even of this contact's underside, so that is taken from a single point on each bare slab, with the contact's atoms left in place, in r²SCAN+rVV10 in our DFT code. The change in the vacuum level is counted from that bare underside too, so it includes any change that the sheet makes by moving the contact's top atoms.", "check_against_measurements": {"summary": "Against published spectra of 18 monolayers on clean conductors (such as those of Bruix et al.), hole barriers were 0.20 eV off (root mean square, and 0.64 at worst), and the change from one channel to another 0.13 eV off, while three monolayer transistors' electron barriers (Xing et al. and Liu et al.) were 0.16 to 0.63 eV under the calculated ones. The change from one contact to another is much less sure: in those spectra it was 0.23 eV off, no better than predicting no change (0.20), and in devices, mostly of thicker flakes that were calculated as one sheet, it was 0.34 eV off against 0.42, a gain that rests on one laboratory's series, with only 5 of 14 large calculated changes measured at half their size or more. One more measured contact gave no result, as its relaxation didn't settle. A later comparison, with one spectrum each of MoSSe, WSSe, PtTe₂, phosphorene, arsenene and PbI₂ (such as that of Sakano et al.), was worse: their hole barriers were 0.38 eV off (0.73 for phosphorene), and a change of channel 0.41 eV, against 0.73 for predicting none. Beyond those, only the dichalcogenides of Mo and W, PtSe₂, InSe and GaSe were compared. The other properties, the metallic compounds and most of the other contacts weren't.", "properties": {"electron barrier": {"bar": "missed, with an error of 0.23 eV in a change of contact in spectra, against 0.20 for predicting no change, though it met the bar in devices and, over all the spectra, for a change of channel", "least_change_taken_as_resolved": "0.45 eV"}, "hole barrier": {"bar": "missed, with an error of 0.23 eV in a change of contact in spectra, against 0.20 for predicting no change, though it met the bar in devices and, over all the spectra, for a change of channel", "least_change_taken_as_resolved": "0.45 eV"}}, "failed": {"a barrier's change between two contacts, against spectra": "an error in a change of 0.23 eV, against a bar of 0.40 and 0.20 for predicting no change, though it beat that against devices"}}, "limits": "This is an ideal, clean and static contact to an undoped sheet, unlike a metal that is evaporated straight onto one. The free sheet's edges are moved rigidly, which leaves out the contact's screening of the gap and the mixing of their states. Barriers read from transistors can be far lower. Only pure Fe, Co and Ni have spin, and no charge density wave is looked for, though a contact's free top layer can relax into one. A thin slab's work function and the change in its vacuum level swing with its thickness, and the sheet can settle differently on each slab. Here the two slabs' changes are 0.32 eV apart (6.4% of the work function).", "caution": "Some of these results are doubtful; see the notes after them.", "definitions": "The electron barrier is the sheet's conduction edge less the Fermi level, and the hole barrier the Fermi level less its valence edge. The spacing is between the two facing planes of atoms. The work of separation parts the two without letting either relax.", "free_sheet": {"structure": "2H", "lattice_A": [3.299, 3.299], "ionisation_energy_eV": 5.229, "electron_affinity_eV": 3.48}, "values": {"electron_barrier_eV": 0.669, "hole_barrier_eV": 1.081, "work_function_of_slab_underside_eV": 5.042, "vacuum_level_change_on_adding_sheet_eV": -0.882, "rigid_work_of_separation_J_per_m2": 0.74, "spacing_between_outer_planes_A": 2.612}, "cells": [{"contact_thickness": "6 planes", "contact_strains": [0.0057, -0.0146], "area_A2": 47.12, "weight": 0.5, "values": {"electron_barrier_eV": 0.537, "hole_barrier_eV": 1.213, "work_function_of_slab_underside_eV": 5.065, "vacuum_level_change_on_adding_sheet_eV": -1.043, "rigid_work_of_separation_J_per_m2": 0.73, "spacing_between_outer_planes_A": 2.593}, "largest_force_eV_per_A": 0.033, "structure_from_learned_potential": {"cell_A": [[0.0, 5.714, 0.0], [-8.247, -2.857, 0.0], [0.0, 0.0, 27.212]], "symbols": ["W", "Se", "Se", "W", "Se", "Se", "W", "Se", "Se", "W", "Se", "Se", "W", "Se", "Se", "Au", "Au", "Au", "Au", "Au", "Au", "Au", "Au", "Au", "Au", "Au", "Au", "Au", "Au", "Au", "Au", "Au", "Au", "Au", "Au", "Au", "Au", "Au", "Au"], "positions_A": [[-6.629, 3.904, 18.529], [-6.631, 5.801, 20.212], [-6.646, 5.805, 16.874], [-3.336, 3.899, 18.537], [-3.336, 5.806, 20.209], [-3.35, 5.796, 16.876], [-4.989, 6.756, 18.537], [-4.986, 8.662, 20.208], [-4.971, 8.653, 16.876], [-0.038, 3.896, 18.548], [-0.037, 5.811, 20.206], [-0.036, 5.797, 16.894], [-1.693, 6.761, 18.53], [-1.69, 8.658, 20.212], [-1.676, 8.662, 16.876], [-0.001, 0.0, 14.293], [-4.109, -0.003, 14.26], [-0.004, 2.855, 14.235], [-4.148, 2.854, 14.259], [-6.192, 1.427, 12.917], [-2.062, 4.283, 12.92], [-6.187, -1.424, 12.914], [-2.066, 1.433, 12.914], [-4.124, 0.0, 11.365], [0.0, 2.857, 11.365], [-4.124, 2.857, 11.365], [0.0, 5.714, 11.365], [-2.062, 4.285, 9.899], [-6.185, -1.428, 9.899], [-2.062, 1.428, 9.899], [-6.185, 1.428, 9.899], [0.0, 2.857, 8.303], [-4.124, 2.857, 8.303], [0.0, 0.0, 8.303], [-4.124, 0.0, 8.303], [-6.185, -1.428, 7.0], [-2.062, 1.428, 7.0], [-6.185, 1.428, 7.0], [-2.062, 4.285, 7.0]]}, "structure_after_dft": {"cell_A": [[0.0, 5.714, 0.0], [-8.247, -2.857, 0.0], [0.0, 0.0, 27.212]], "symbols": ["W", "Se", "Se", "W", "Se", "Se", "W", "Se", "Se", "W", "Se", "Se", "W", "Se", "Se", "Au", "Au", "Au", "Au", "Au", "Au", "Au", "Au", "Au", "Au", "Au", "Au", "Au", "Au", "Au", "Au", "Au", "Au", "Au", "Au", "Au", "Au", "Au", "Au"], "positions_A": [[-6.624, 3.917, 18.472], [-6.632, 5.806, 20.15], [-6.642, 5.811, 16.793], [-3.327, 3.898, 18.479], [-3.334, 5.811, 20.138], [-3.348, 5.802, 16.812], [-4.991, 6.757, 18.478], [-4.984, 8.667, 20.14], [-4.968, 8.659, 16.81], [-0.035, 3.888, 18.482], [-0.035, 5.814, 20.129], [-0.034, 5.801, 16.83], [-1.691, 6.774, 18.471], [-1.686, 8.663, 20.151], [-1.676, 8.668, 16.793], [-0.0, -0.003, 14.212], [-4.114, -0.004, 14.214], [0.0, 2.847, 14.219], [-4.135, 2.852, 14.214], [-6.189, 1.42, 12.923], [-2.059, 4.276, 12.924], [-6.183, -1.424, 12.914], [-2.066, 1.434, 12.915], [-4.124, 0.0, 11.366], [0.0, 2.857, 11.366], [-4.124, 2.857, 11.366], [0.0, 5.714, 11.366], [-2.062, 4.285, 9.978], [-6.185, -1.428, 9.978], [-2.062, 1.428, 9.978], [-6.185, 1.428, 9.978], [0.0, 2.857, 8.4], [-4.124, 2.857, 8.4], [0.0, 0.0, 8.4], [-4.124, 0.0, 8.4], [-6.185, -1.428, 7.126], [-2.062, 1.428, 7.126], [-6.185, 1.428, 7.126], [-2.062, 4.285, 7.126]]}}, {"contact_thickness": "7 planes", "contact_strains": [0.0057, -0.0146], "area_A2": 47.12, "weight": 0.5, "values": {"electron_barrier_eV": 0.801, "hole_barrier_eV": 0.949, "work_function_of_slab_underside_eV": 5.018, "vacuum_level_change_on_adding_sheet_eV": -0.721, "rigid_work_of_separation_J_per_m2": 0.749, "spacing_between_outer_planes_A": 2.631}, "largest_force_eV_per_A": 0.019, "structure_from_learned_potential": {"cell_A": [[0.0, 5.714, 0.0], [-8.247, -2.857, 0.0], [0.0, 0.0, 28.689]], "symbols": ["W", "Se", "Se", "W", "Se", "Se", "W", "Se", "Se", "W", "Se", "Se", "W", "Se", "Se", "Au", "Au", "Au", "Au", "Au", "Au", "Au", "Au", "Au", "Au", "Au", "Au", "Au", "Au", "Au", "Au", "Au", "Au", "Au", "Au", "Au", "Au", "Au", "Au", "Au", "Au", "Au", "Au"], "positions_A": [[-6.613, 3.911, 20.006], [-6.615, 5.807, 21.688], [-6.629, 5.811, 18.351], [-3.319, 3.906, 20.013], [-3.32, 5.812, 21.685], [-3.334, 5.802, 18.352], [-4.972, 6.763, 20.013], [-4.97, 8.668, 21.685], [-4.954, 8.66, 18.352], [-0.022, 3.903, 20.025], [-0.021, 5.818, 21.682], [-0.02, 5.803, 18.37], [-1.676, 6.768, 20.006], [-1.674, 8.664, 21.689], [-1.658, 8.669, 18.352], [-0.002, 0.003, 15.771], [-4.106, 0.001, 15.742], [-0.004, 2.858, 15.727], [-4.148, 2.858, 15.741], [-6.191, 1.427, 14.401], [-2.06, 4.284, 14.401], [-6.187, -1.421, 14.398], [-2.064, 1.436, 14.398], [-4.124, 0.0, 12.864], [0.0, 2.857, 12.864], [-4.124, 2.857, 12.864], [0.0, 5.714, 12.864], [-2.062, 4.285, 11.345], [-6.185, -1.428, 11.345], [-2.062, 1.428, 11.345], [-6.185, 1.428, 11.345], [0.0, 2.857, 9.899], [-4.124, 2.857, 9.899], [0.0, 0.0, 9.899], [-4.124, 0.0, 9.899], [-6.185, -1.428, 8.283], [-2.062, 1.428, 8.283], [-6.185, 1.428, 8.283], [-2.062, 4.285, 8.283], [-4.124, 2.857, 7.0], [0.0, 0.0, 7.0], [-4.124, 0.0, 7.0], [0.0, 2.857, 7.0]]}, "structure_after_dft": {"cell_A": [[0.0, 5.714, 0.0], [-8.247, -2.857, 0.0], [0.0, 0.0, 28.689]], "symbols": ["W", "Se", "Se", "W", "Se", "Se", "W", "Se", "Se", "W", "Se", "Se", "W", "Se", "Se", "Au", "Au", "Au", "Au", "Au", "Au", "Au", "Au", "Au", "Au", "Au", "Au", "Au", "Au", "Au", "Au", "Au", "Au", "Au", "Au", "Au", "Au", "Au", "Au", "Au", "Au", "Au", "Au"], "positions_A": [[-6.608, 3.918, 19.999], [-6.616, 5.809, 21.677], [-6.625, 5.813, 18.321], [-3.309, 3.902, 20.005], [-3.318, 5.813, 21.665], [-3.331, 5.805, 18.336], [-4.976, 6.76, 20.004], [-4.967, 8.669, 21.666], [-4.953, 8.662, 18.334], [-0.019, 3.892, 20.008], [-0.019, 5.816, 21.656], [-0.018, 5.803, 18.351], [-1.676, 6.776, 19.999], [-1.669, 8.666, 21.677], [-1.659, 8.67, 18.32], [0.0, 0.004, 15.703], [-4.114, 0.002, 15.702], [0.002, 2.855, 15.699], [-4.132, 2.859, 15.703], [-6.187, 1.427, 14.378], [-2.059, 4.282, 14.38], [-6.18, -1.419, 14.369], [-2.065, 1.439, 14.368], [-4.124, 0.0, 12.843], [0.0, 2.857, 12.843], [-4.124, 2.857, 12.843], [0.0, 5.714, 12.843], [-2.062, 4.285, 11.362], [-6.185, -1.428, 11.362], [-2.062, 1.428, 11.362], [-6.185, 1.428, 11.362], [0.0, 2.857, 9.934], [-4.124, 2.857, 9.934], [0.0, 0.0, 9.934], [-4.124, 0.0, 9.934], [-6.185, -1.428, 8.346], [-2.062, 1.428, 8.346], [-6.185, 1.428, 8.346], [-2.062, 4.285, 8.346], [-4.124, 2.857, 7.064], [0.0, 0.0, 7.064], [-4.124, 0.0, 7.064], [0.0, 2.857, 7.064]]}}], "notes_on_the_results": {"notes": ["some of the sheet's atoms lie about a bond's length from the contact's, so mixed states may lie in its gap"]}, "run_times": ["starting structure from the learned potential PET-MAD, 2 runs (39 to 43 atoms): 36 to 38 s each on 16 vCPUs (AMD EPYC).", "r²SCAN+rVV10 relaxation in our DFT code, 2 runs (39 to 43 atoms): 149 to 352 s each on 16 vCPUs (AMD EPYC, Intel Xeon).", "r²SCAN+rVV10 single point in our DFT code, 2 runs (39 to 43 atoms): 138 to 378 s each on 16 vCPUs (AMD EPYC, Intel Xeon).", "r²SCAN+rVV10 single points on the whole and its two parts in our DFT code (39 atoms): 105 s on 16 vCPUs (AMD EPYC).", "r²SCAN+rVV10 single points on the whole and its two parts in our DFT code (43 atoms): 107 s on 16 vCPUs (AMD EPYC).", "single point in r²SCAN+rVV10, in our DFT code, 2 runs (24 to 28 atoms): 54 to 180 s each on 8 vCPUs (AMD EPYC, Intel Xeon)."]}